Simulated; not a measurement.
{"formula": "NaCuF4", "space_group": "P2_1/c", "property": "orbital make-up of the electronic states", "method": {"name": "r²SCAN, with Löwdin's projections of the states", "program": "our DFT code", "known_error": "In our tests on 61 crystals, our DFT code and VASP agreed within 0.05 eV on a centre and 1 point on a share nine times in ten, but another choice of orbitals often changes a share by 10 to 60% of itself, and typically moves a centre by 0.1 eV, or by 0.3 for an early metal's d and 0.7 for a metal's p."}, "notes": ["Our DFT code projects the states on free atoms' orbitals, made orthogonal by Löwdin's method, and our own script averages over energy, so counts and shares are approximate.", "A shell's centre is the mean energy of the middle 80% of its filled states, over all its element's atoms, and its marks are the means around their 10% and 90% points. Its count includes its share of the bonds, so a formally empty shell has one too.", "What a shell has below the lowest energy that is counted, as in the 2s bands of N, O and F, is left out, so its count can be short.", "Energies are from the valence-band top, and states are counted down to −12 eV. A shell may have gaps between its marks, so its centre is a mean and needn't be a level. Weight in a distant band can pull a mark far out, and the centre too.", "The shares of the highest filled and the lowest empty state are means over any states that are degenerate with them. Those within 0.3 eV can differ, since a flatter band nearby can outweigh that state.", "The rest of the states lies in shells that aren't named, such as most elements' outer s, or in no orbital, as between the atoms. Most metals' empty p shells aren't projected on, so their neighbours' counts and shares take in part of that weight.", "The remaining notes are on the crystal's structure and ground state.", "In our tests on oxides and fluorides of Cu or Ag that is beyond divalent, the gap in r²SCAN was typically 45 to 65% narrower than HSE06's, which may itself be too wide."], "caution": "The crystal's structure or ground state is in some doubt; see the notes after the results.", "values": {"filled_shells": {"Cu 3d": {"electrons_per_atom": 8.8, "centre_eV": -2.38, "lower_mark_eV": -5.0, "upper_mark_eV": -0.4}, "F 2p": {"electrons_per_atom": 5.6, "centre_eV": -2.45, "lower_mark_eV": -4.7, "upper_mark_eV": -0.7}}, "shares_within_0.3_eV_of_the_valence_band_top_percent": {"Cu 3d": 54, "F 2p": 43, "the rest": 3}, "shares_within_0.3_eV_of_the_conduction_band_bottom_percent": {"F 2p": 50, "Cu 3d": 47, "the rest": 3}, "shares_of_the_highest_filled_state_percent": {"Cu 3d": 51, "F 2p": 46, "the rest": 3}, "shares_of_the_lowest_empty_state_percent": {"F 2p": 49, "Cu 3d": 48, "the rest": 3}}, "structure": {"cell": {"a": 5.12, "b": 5.195, "c": 5.674, "beta": 104.1}, "sites": [["Na", "2a", 0, 0, 0], ["Cu", "2d", 0.5, 0, 0.5], ["F", "4e", 0.1909, 0.1547, 0.3843], ["F", "4e", 0.3639, 0.7254, 0.3293]], "relaxed_in": "r²SCAN", "starting_structure": "a calculated one from the Alexandria database"}, "ground_state": {"method": "r²SCAN", "program": "our DFT code", "energy_above_hull_meV_per_atom": 38, "magnetic_order": "none"}, "notes_on_the_results": {"notes": ["The remaining notes are on the crystal's structure and ground state.", "The crystal lies 38 meV per atom above another structure of this formula, one from our own calculations in space group Cmc2_1."]}, "run_times": {"this_property": ["Our DFT code, r²SCAN single point with density of states (12 atoms, 5×5×5 k-mesh, 1,210-point k-mesh for the density of states): 26 s on 16 vCPUs (Intel Xeon)."]}}